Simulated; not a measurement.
{"formula": "Zn4Se3S", "space_group": "P-43m", "property": "point defect", "of": {"defect": "N on S's site"}, "method": {"name": "HSE06 supercell at one k-point, with the atoms relaxed from where r²SCAN left them after a search in PBEsol, and corrected for its size, with r²SCAN's changes of energy in a larger supercell of 96 atoms", "program": "VASP 6.6.1, with our DFT code for the band gap and the permittivities, and pydefect 0.10.1 for the correction", "known_error": "Only two deep acceptors' levels were checked, which were 0.06 and 0.13 eV deeper than measured; those tests had no larger supercell and no relaxation in the hybrid."}, "notes": ["Only the nearest neighbours are listed, so longer bonds may be left out.", "The remaining notes are on the crystal's structure and ground state.", "The gap in r²SCAN is typically 20 to 30% too narrow, by our tests."], "caution": "Some of these results are doubtful; see the notes after them.", "structure": {"cell": {"a": 5.597}, "sites": [["Zn", "4e", 0.2436, 0.2436, 0.2436], ["Se", "3c", 0, 0.5, 0.5], ["S", "1a", 0, 0, 0]], "relaxed_in": "r²SCAN", "starting_structure": "an ordered model of a disordered alloy, made by putting other elements into a structure from the Materials Project or the Crystallography Open Database and relaxing it with the learned potential PET-OMat"}, "values": {"host_band_gap_eV": 2.58, "stable_charges": [0, -1], "transition_levels": [{"charges": "0/-1", "above_valence_band_eV": 0.12, "below_conduction_band_eV": 2.46, "kind": "shallow acceptor"}]}, "ground_state": {"method": "r²SCAN", "program": "our DFT code", "energy_above_hull_meV_per_atom": 7, "magnetic_order": "none"}, "notes_on_the_results": {"notes": ["Charges from +3 to −1 were calculated, in a supercell of 48 atoms whose images lie 9.7 Å apart. There, at one mean-value k-point, away from Γ, VASP relaxed 20 defect structures with PBEsol, and then, with r²SCAN, the best at each charge that the defect held. A relaxation stops, often at its first step in the second functional, once it is predicted to gain under 4 meV more in the first or 8 meV in the second, and that gain is counted. One that runs out of steps may have up to 50 meV left. The size correction (after Kumagai and Oba) uses a static permittivity of 9.3.", "VASP then relaxed the perfect cell and five of the defect's structures in HSE06, on the same lattice. The perfect cell's atoms hardly moved. The valence-band top is the perfect cell's highest level, moved by r²SCAN's step from its k-point to the true top, and the gap of 2.6 eV is HSE06's by our DFT code.", "With r²SCAN, VASP also relaxed the states that are stable or nearly so in a larger supercell, of 96 atoms whose images lie 13.7 Å apart, and corrected them likewise. That changed their energies by +0.02 eV at −1. HSE06 wasn't run in that cell, and its energies at those charges are given the same changes.", "As the Fermi level rises through the gap, the defect's charge goes from 0 to −1. (0/−1) is shallow: no deeper state of its hole was found, and a hydrogen-like model with a calculated band mass of 0.78 free-electron masses binds it by roughly 0.12 eV. No positive state was found to be stable in the gap (though the crossing (+1/−1) lies only 0.05 eV inside the valence band).", "Counting from the valence-band top, the study from r²SCAN's energies, in the same gap, has (0/−1) shallow, about 0.12 eV from the valence-band top by a hydrogen-like model.", "At a charge of −1, it has 4 Zn at 1.97 Å, where S had 4 Zn at 2.36 Å.", "At a charge of +1 it can rearrange, but the best such structure that was found misses being stable by 0.23 eV where it comes nearest: it has 3 Zn at 2.00 to 2.03 Å and 1 Se at 2.00 Å, where S had 4 Zn at 2.36 Å, and lies 1.1 Å off the site, and one Se atom has moved 1.0 Å towards the defect's site.", "The defect's own relaxation in HSE06 gained 0.10 eV at +3, 0.05 eV at +2, 0.01 eV at +1, 0.01 eV at 0 and 0.00 eV at −1.", "At a charge of +3 at least one starting structure didn't settle, or rearranged the whole cell, and is left out.", "A shallow level's depth isn't the hybrid's own, since the model takes its mass and permittivity from the study in r²SCAN. HSE06 often makes so wide a gap too narrow, by a few tenths of an eV or, in the widest, by over 2 eV, so levels may lie further from one edge or both than is given, and one just inside the true gap may be missed."]}, "run_times": {"this_property": ["Our DFT code, r²SCAN single point (8 atoms, 54 k-points): 5 s on 4 vCPUs (AMD EPYC).", "Our DFT code, HSE06 single point (8 atoms, 54 k-points): 9 s on 16 vCPUs (AMD EPYC).", "Our DFT code, r²SCAN single point with band energies (8 atoms, 108 k-points, bands at 4 k-points): 7 s on 4 vCPUs (AMD EPYC).", "Our DFT code, r²SCAN DFPT Γ-point phonons, permittivity and Born charges with their ground state (8 atoms, 5×5×5 k-mesh, 5×5×5 k-mesh for the density and further k-points of its own for the field's response): 20 s on 16 vCPUs (AMD EPYC).", "pydefect, finite-size charge corrections, 26 runs: 2 to 3 s each on 4 vCPUs (AMD EPYC), summing to 55 s.", "Its runs, timed or not, include those on the perfect crystal, and the semilocal search for the defect's structures."]}}